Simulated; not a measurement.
{"formula": "Sc7Cl10", "space_group": "C2/m", "property": "orbital make-up of the electronic states", "method": {"name": "r²SCAN, with Löwdin's projections of the states", "program": "our DFT code", "known_error": "In our tests on 61 crystals, our DFT code and VASP agreed within 0.05 eV on a centre and 1 point on a share nine times in ten, but another choice of orbitals often changes a share by 10 to 60% of itself, and typically moves a centre by 0.1 eV, or by 0.3 for an early metal's d and 0.7 for a metal's p."}, "notes": ["Our DFT code projects the states on free atoms' orbitals, made orthogonal by Löwdin's method, and our own script averages over energy, so counts and shares are approximate.", "A shell's centre is the mean energy of the middle 80% of its filled states, over all its element's atoms, and its marks are the means around their 10% and 90% points. Its count includes its share of the bonds, so a formally empty shell has one too.", "Energies are from the valence-band top, and states are counted down to −17 eV. A shell may have gaps between its marks, so its centre is a mean and needn't be a level. Weight in a distant band can pull a mark far out, and the centre too.", "The shares of the highest filled and the lowest empty state are means over any states that are degenerate with them. Those within 0.3 eV can differ, since a flatter band nearby can outweigh that state.", "The rest of the states lies in shells that aren't named, such as most elements' outer s, or in no orbital, as between the atoms. Most metals' empty p shells aren't projected on, so their neighbours' counts and shares take in part of that weight.", "The d shell of Sc is wide enough to take in part of the neighbours' states, so its weight in the filled states can be too high.", "The remaining notes are on the crystal's structure and ground state.", "r²SCAN can choose the wrong magnetic order, or give one to a crystal that really has none."], "caution": "The crystal's structure or ground state is in some doubt; see the notes after the results.", "values": {"filled_shells": {"Sc 3d": {"electrons_per_atom": 1.7, "centre_eV": -2.11, "lower_mark_eV": -6.3, "upper_mark_eV": -0.2}, "Cl 3p": {"electrons_per_atom": 5.4, "centre_eV": -5.71, "lower_mark_eV": -6.8, "upper_mark_eV": -4.7}}, "shares_within_0.3_eV_of_the_valence_band_top_percent": {"Sc 3d": 86, "Cl 3p": 4, "the rest": 10}, "shares_within_0.3_eV_of_the_conduction_band_bottom_percent": {"Sc 3d": 89, "Cl 3p": 3, "the rest": 8}, "shares_of_the_highest_filled_state_percent": {"Sc 3d": 90, "Cl 3p": 2, "the rest": 9}, "shares_of_the_lowest_empty_state_percent": {"Sc 3d": 90, "Cl 3p": 2, "the rest": 8}, "other_spins_edge_below_the_valence_band_top_eV": 0.07, "other_spins_edge_above_the_conduction_band_bottom_eV": 0.02, "top_and_bottom_have_opposite_spins": false}, "structure": {"cell": {"a": 18.981, "b": 3.55, "c": 12.334, "beta": 91.31}, "sites": [["Sc", "2a", 0, 0, 0], ["Sc", "4i", 0.1849, 0, 0.531], ["Sc", "4i", 0.3092, 0, 0.7048], ["Sc", "4i", 0.3316, 0, 0.2471], ["Cl", "4i", 0.1028, 0, 0.3571], ["Cl", "4i", 0.1086, 0, 0.8759], ["Cl", "4i", 0.2172, 0, 0.1449], ["Cl", "4i", 0.4121, 0, 0.4043], ["Cl", "4i", 0.4431, 0, 0.883]], "relaxed_in": "r²SCAN", "starting_structure": "a measured one from the Crystallography Open Database"}, "ground_state": {"method": "r²SCAN", "program": "our DFT code", "energy_above_hull_meV_per_atom": 16, "magnetic_order": "ferrimagnetic", "kind_of_order_is_decided_in_this_method": false}, "notes_on_the_results": {"notes": ["The remaining notes are on the crystal's structure and ground state.", "The magnetic order is undecided, since most of the net moment is that of Sc spins, alone or in chains or layers, on which the other spins' couplings largely cancel, and no order was obtained that differs only in that these alternate.", "The pattern of the opposed spins is in doubt, since the order that was lowest in rougher runs seems to lack a change of structure by which the ground state gained.", "In its magnetic order, a distortion shifts atoms by up to 0.08 Å, which is averaged out in the structure that is given.", "In r²SCAN, a gap as narrow as this crystal's is often half the real one, or less."]}, "run_times": {"this_property": ["Our DFT code, r²SCAN single point with density of states (68 atoms, 3×3×3 k-mesh, 150-point k-mesh for the density of states, spin-polarised): 31 min on 16 vCPUs (AMD EPYC)."]}}